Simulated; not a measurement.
{"formula": "Ta2RhSe6", "space_group": "C2/m", "property": "plasma frequency and Fermi velocity", "method": {"name": "r²SCAN+rVV10", "program": "The DFT code and BoltzTraP2 26.3.1", "known_error": "In our tests on 28 metals, its plasma frequencies missed the measured ones by 13% in the median and were mostly too high, most of all in the magnets Fe and FeSn, at 1.7 and 2.6 times the measured."}, "notes": ["BoltzTraP2 interpolated the bands from 760 irreducible k-points. The sums over the Fermi surface are at 300 K, without spin–orbit coupling. The plasma frequency is Drude's, unscreened. All electrons are taken to have one mean free path λ, which isn't calculated. Correlations that make electrons heavier are left out."], "caution": "Some of these results are doubtful; see the notes after them.", "structure": {"cell": {"a": 12.732, "b": 3.323, "c": 10.483, "beta": 117.08}, "sites": [["Rh", "2a", 0, 0, 0], ["Ta", "4i", 0.3226, 0, 0.7116], ["Se", "4i", 0.0049, 0, 0.2356], ["Se", "4i", 0.2144, 0, 0.1232], ["Se", "4i", 0.3391, 0, 0.4603]], "relaxed_in": "r²SCAN+rVV10", "starting_structure": "a calculated one from the Alexandria database"}, "values": {"plasma_frequency_eV": 2.48, "rms_fermi_velocity_1e5_m_per_s": 4.31, "resistivity_times_mean_free_path_1e-16_ohm_m2": 36.6, "lowest_plasma_frequency_eV": 0.51, "highest_plasma_frequency_eV": 4.14, "resistivity_times_mean_free_path_along_best_axis_1e-16_ohm_m2": 13.6, "resistivity_times_mean_free_path_along_worst_axis_1e-16_ohm_m2": 535}, "ground_state": {"method": "r²SCAN+rVV10", "program": "dft", "energy_above_hull_meV_per_atom": 80, "magnetic_order": "none"}, "notes_on_the_results": {"notes": ["The plasma frequency is 4.14 eV along b, 1.00 at 16° from the normal to the ab plane and 0.51 at 16° from a, with a root mean square of 2.48. On their own k-mesh, these sums have 0.28 states per eV and atom at the Fermi level.", "The resistivity times λ is 13.6 × 10⁻¹⁶ Ω m² along b, 157 at 17° from the normal to the ab plane and 535 at 17° from a, with a harmonic mean of 36.6.", "Its free electrons move almost only along one direction. Such a metal often opens a gap by a Peierls distortion, which needs a larger cell or less symmetry than the relaxation allows."]}, "run_times": {"this_property": ["r²SCAN+rVV10 single point with band energies, 5 runs (9 atoms, 240 k-points): from 11 s (bands at 111 k-points) to 36 s (bands at 314 k-points) on 16 vCPUs, summing to 1.8 min.", "BoltzTraP2, band interpolation and Boltzmann transport, 3 runs (9 atoms, 3 bands): from 2 s (111 irreducible k-points) to 4 s (760 irreducible k-points) on 4 vCPUs (Intel Xeon), summing to 9 s.", "Together these used 30 vCPU-minutes."]}}